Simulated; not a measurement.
{"formula": "LaCo2AsN", "space_group": "Cmcm", "property": "magnetic moments under pressure", "method": {"name": "r²SCAN, from cells of slightly less and more volume with the shape and atoms relaxed, at 0 K", "program": "dft", "known_error": "In our tests of r²SCAN on three strongly magnetic metals, the net moment's fall with pressure was within 12% of the measured one in two of them, but three times too small in YFe₂, and in 29 crystals whose d ln m/d ln V was 1 or more, another meta-GGA found no magnetic order in half, and typically differed by a factor of two in the rest."}, "notes": ["The remaining notes are on the crystal's structure and ground state.", "r²SCAN can give a metal moments that are too large, or that the real one lacks, and can choose the wrong order.", "r²SCAN puts the magnetic metals Cr, Fe and Co too low in energy beside many of their compounds, so this crystal's energy above the hull may be too high."], "structure": {"cell": {"a": 3.768, "b": 11.085, "c": 7}, "sites": [["La", "4c", 0, 0.4581, 0.25], ["Co", "8f", 0, 0.1671, 0.0521], ["As", "4c", 0, 0.7306, 0.25], ["N", "4a", 0, 0, 0]], "relaxed_in": "r²SCAN", "starting_structure": "a calculated one from the Materials Project"}, "values": {"log_moment_slope_with_log_volume": 1.6, "hydrostatic_bulk_modulus_GPa": 138}, "ground_state": {"method": "r²SCAN", "program": "dft", "energy_above_hull_meV_per_atom": 19, "magnetic_order": "antiferromagnetic"}, "notes_on_the_results": {"notes": ["With 2% less and more volume (steps of 0.02 in ln V), and the shape and atoms relaxed, in the same magnetic order, the pressure changes by +2.86 and −2.65 GPa, which is a bulk modulus of 138 GPa. Each 1% of volume changes a by 0.26%, b by 0.32% and c by 0.41%.", "The integral of the spin density's size, which is 0.74 μB per atom, changes by −3.44% when squeezed and by +2.94% when stretched, so d ln m/d ln V is 1.60."]}, "run_times": {"this_property": ["r²SCAN relaxation in a fixed cell, 8 runs (10 atoms, 600 k-points, spin-polarised): from 36 s (2 steps) to 73 s (4 steps) on 16 vCPUs, summing to 7.8 min."]}}